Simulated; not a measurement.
{"formula": "AgPdO2", "space_group": "Pmmm", "property": "orbital make-up of the electronic states", "method": {"name": "r²SCAN, with Löwdin's projections of the states", "program": "our DFT code", "known_error": "In our tests on 61 crystals, our DFT code and VASP agreed within 0.05 eV on a centre and 1 point on a share nine times in ten, but another choice of orbitals often changes a share by 10 to 60% of itself, and typically moves a centre by 0.1 eV, or by 0.3 for an early metal's d and 0.7 for a metal's p."}, "notes": ["Our DFT code projects the states on free atoms' orbitals, made orthogonal by Löwdin's method, and our own script averages over energy, so counts and shares are approximate.", "A shell's centre is the mean energy of the middle 80% of its filled states, over all its element's atoms, and its marks are the means around their 10% and 90% points. Its count includes its share of the bonds, so a formally empty shell has one too.", "What a shell has below the lowest energy that is counted, as in the 2s bands of N, O and F, is left out, so its count can be short.", "Energies are from the Fermi level, and states are counted down to −12 eV. A shell may have gaps between its marks, so its centre is a mean and needn't be a level. Weight in a distant band can pull a mark far out, and the centre too.", "Densities of states are of both spins, and are converged to about 5%, except beside narrow peaks and in dips. Those at the Fermi level are averaged over about 0.1 eV, so beside a steep edge they take in its tail.", "The rest of the states lies in shells that aren't named, such as most elements' outer s, or in no orbital, as between the atoms. Most metals' empty p shells aren't projected on, so their neighbours' counts and shares take in part of that weight."], "structure": {"cell": {"a": 2.998, "b": 3.356, "c": 5.417}, "sites": [["Ag", "1a", 0, 0, 0], ["Pd", "1h", 0.5, 0.5, 0.5], ["O", "2r", 0, 0.5, 0.2536]], "relaxed_in": "r²SCAN", "starting_structure": "a calculated one from the Alexandria database"}, "values": {"filled_shells": {"Ag 4d": {"electrons_per_atom": 9.5, "centre_eV": -3.85, "lower_mark_eV": -6.1, "upper_mark_eV": -2.1}, "Pd 4d": {"electrons_per_atom": 8.4, "centre_eV": -2.69, "lower_mark_eV": -6.3, "upper_mark_eV": -0.9}, "O 2p": {"electrons_per_atom": 4.9, "centre_eV": -4.58, "lower_mark_eV": -6.7, "upper_mark_eV": -1.2}}, "states_at_the_fermi_level_per_eV_per_atom": 0.38, "mean_states_per_eV_per_atom_in_ranges_from_the_fermi_level": {"−1.5 to 0 eV": 0.77, "−0.3 to 0 eV": 0.52, "0 to 0.3 eV": 0.34, "0 to 1.5 eV": 0.21}, "shares_at_the_fermi_level_percent": {"O 2p": 44, "Ag 4d": 26, "Pd 4d": 24, "the rest": 6}, "states_at_the_fermi_level_per_eV_per_atom_of_its_element": {"Ag 4d": 0.39, "Pd 4d": 0.37, "O 2p": 0.33}}, "ground_state": {"method": "r²SCAN", "program": "our DFT code", "energy_above_hull_meV_per_atom": 38, "magnetic_order": "none"}, "notes_on_the_results": {"notes": ["Within 1.5 eV of the Fermi level the density of states, per eV and atom and averaged over about 0.1 eV, is highest (1.73) at −1.25 eV. It stays above half of that from −1.48 to −0.98 eV. Within 1.5 eV of the Fermi level it is lowest (0.092) at +1.15 eV.", "The remaining notes are on the crystal's structure and ground state.", "The crystal lies 38 meV per atom above another structure of this formula, one from the Materials Project in space group P2/m."]}, "run_times": {"this_property": ["Our DFT code, r²SCAN single point with density of states (4 atoms, 924 k-points, 5,280-point k-mesh for the density of states): 37 s on 4 vCPUs (Intel Xeon)."]}}